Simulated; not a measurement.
{"formula": "SrLa2HfO6", "space_group": "R3", "property": "Seebeck coefficient against doping and temperature", "of": {"carriers": "electrons"}, "method": {"name": "Boltzmann equation at a constant relaxation time, on r²SCAN's bands with spin–orbit coupling", "program": "The DFT code and BoltzTraP2 26.3.1", "known_error": "In our only tests with gaps over 1 eV in r²SCAN, on three oxides and TiCoSb, whose gaps reach 2.2 eV, it fell short of all 14 measured coefficients, typically by a third."}, "notes": ["BoltzTraP2 interpolated the bands from 200 k-points that symmetry leaves distinct, and misses further points near the edges by about 2 meV.", "Each mass is that of one parabolic band with as many electrons and the same conductivity or Seebeck coefficient.", "The values without an axis are for grains of all orientations side by side.", "While one sign of carrier conducts, the coefficient depends on how the relaxation time changes with energy, and not on its length. The second set of values has scattering in proportion to the density of states, which in doped crystals missed measurements by more, nearly always falling short, and sometimes had the wrong sign.", "The highest power factor is sought among the dopings of 10¹⁷ to 10²¹ per cm³ that give the coefficient the carriers' own sign, and leave the Fermi level within 0.5 eV of the gap.", "Doping only moves the Fermi level in the static crystal's bands, which is crude at 10²¹ per cm³. Phonon drag and polarons are left out, and whether the crystal can be so doped or so heated isn't calculated.", "The remaining notes are on the crystal's structure and ground state.", "The gap in r²SCAN is typically 20 to 30% too narrow, by our tests."], "values": {"net_doping_per_cm3": [1e+18, 1e+19, 1e+20, 1e+21], "seebeck_coefficient_microvolt_per_K": {"300 K": [-442, -249, -91, -48], "600 K": [-561, -366, -190, -95], "900 K": [-677, -480, -291, -146]}, "seebeck_coefficient_with_scattering_by_density_of_states_microvolt_per_K": {"300 K": [-386, -196, -46, 69], "600 K": [-491, -294, -115, 21], "900 K": [-589, -391, -200, -33]}, "seebeck_coefficient_by_axis_microvolt_per_K": {"a": {"300 K": [-439, -246, -87, -58], "600 K": [-559, -363, -189, -108], "900 K": [-683, -486, -298, -161]}, "c": {"300 K": [-445, -253, -95, -40], "600 K": [-564, -368, -191, -83], "900 K": [-671, -473, -283, -130]}}, "conductivity_over_relaxation_time_1e18_per_ohm_m_s": {"300 K": [0.04, 0.4, 3.5, 12], "600 K": [0.027, 0.26, 2.2, 9.3], "900 K": [0.012, 0.12, 1.1, 6.6]}, "conductivity_over_relaxation_time_by_axis_1e18_per_ohm_m_s": {"a": {"300 K": [0.032, 0.31, 2.6, 8.8], "600 K": [0.02, 0.2, 1.7, 7.0], "900 K": [0.0092, 0.091, 0.83, 5.1]}, "c": {"300 K": [0.057, 0.57, 5.2, 20], "600 K": [0.039, 0.38, 3.3, 14], "900 K": [0.017, 0.17, 1.6, 9.4]}}, "fermi_level_above_the_conduction_band_bottom_eV": {"300 K": [-0.07, 0.0, 0.1, 0.26], "600 K": [-0.21, -0.09, 0.04, 0.2], "900 K": [-0.42, -0.24, -0.06, 0.13]}, "conductivity_mass_in_electron_masses": {"300 K": [0.7, 0.71, 0.81, 2.3], "600 K": [1.1, 1.1, 1.3, 3.0], "900 K": [2.4, 2.4, 2.6, 4.3]}, "seebeck_mass_in_electron_masses": {"300 K": [0.67, 0.67, 0.69, 1.6], "600 K": [0.85, 0.86, 0.95, 1.7], "900 K": [1.4, 1.4, 1.5, 2.0]}, "highest_power_factor_over_relaxation_time_1e10_W_per_m_K2_s": {"300 K": 3.2, "600 K": 8.5, "900 K": 14}, "doping_at_that_power_factor_per_cm3": {"300 K": 4e+19, "600 K": 3e+20, "900 K": 9e+20}, "seebeck_coefficient_at_that_power_factor_microvolt_per_K": {"300 K": -140, "600 K": -128, "900 K": -152}, "gap_of_these_bands_eV": 4.71}, "structure": {"cell": {"a": 6.019, "c": 15.192}, "sites": [["Sr", "3a", 0, 0, 0], ["La", "3a", 0, 0, 0.228], ["La", "3a", 0, 0, 0.7294], ["Hf", "3a", 0, 0, 0.5098], ["O", "9b", 0.0538, 0.3409, 0.1129], ["O", "9b", 0.0648, 0.6626, 0.2699]], "relaxed_in": "r²SCAN", "starting_structure": "a calculated one from the Alexandria database"}, "ground_state": {"method": "r²SCAN", "program": "dft", "energy_above_hull_meV_per_atom": 75, "magnetic_order": "none"}, "notes_on_the_results": {"notes": ["The bands have a gap of 4.71 eV, against a gap of 4.72 eV without spin–orbit coupling. r²SCAN puts empty f bands too low and filled ones too high, so these results would be unreliable if the narrow f bands of La lay near a band edge, which this calculation doesn't tell.", "Within 0.3 eV of their bottom, the conduction bands have minima at Γ (one valley) and at a point near k = (0.29, 0.28, 0.01) (6 valleys, in one spin–orbit branch, 0.28 eV higher). Here k is in the reciprocal axes of the conventional cell. Valleys with a barrier of under 15 meV between them count as one. Where the coupling parts the spins, a valley that is named for a point may lie beside it."]}, "run_times": {"this_property": ["r²SCAN+SOC single point with band energies, 3 runs (10 atoms, 4×4×4 k-mesh): from 10 s (bands at 15 k-points) to 75 s (bands at 185 k-points) on 16 vCPUs (Intel Xeon), summing to 2.0 min.", "BoltzTraP2, band interpolation and Boltzmann transport (10 atoms, 36 bands, 200 irreducible k-points): 17 s on 4 vCPUs (Intel Xeon).", "BoltzTraP2, band interpolation and search for valleys (10 atoms, 36 bands, 200 irreducible k-points): 5 s on 4 vCPUs (Intel Xeon).", "Together these used 33 vCPU-minutes."]}}